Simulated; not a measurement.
{"formula": "Sc8IrGa2", "space_group": "C2/m", "property": "relaxed structure and formation energy", "method": {"name": "r²SCAN", "program": "dft", "known_error": "On alloys and other crystals with few anions or none in our tests, it missed measured formation enthalpies by 0.05 eV per atom and volumes by 1.5% on average. Its competing phases and elements may have used any of our builds. Put on one zero, their energies agreed within 0.13 meV per atom in nine of ten, but about one magnetic run in fifty ended in another state."}, "notes": ["A learned potential took the relaxation's first steps, and DFT finished it. No distortion of lower symmetry was looked for, except any that an order of spins or orbitals brings, so the crystal may be unstable against one.", "The values with spin–orbit coupling rest on a further run, with no atom moved and the spins started along c. All the others leave it out.", "The hull is built from a list of measured and predicted phases of these elements, in the same method. Most of those were relaxed by a learned potential and then loosely by DFT, which in a few left the potential's cell as it was.", "In our tests the cohesive energies of 22 transition metals missed by 0.4 eV per atom on average, and a compound carries its elements' errors in proportion.", "The states at the Fermi level are averaged over about 0.1 eV.", "A label such as Sc1 counts that element's sites, in the structure's order.", "The formation energy is relative to hcp Sc (ferromagnetic in r²SCAN, unlike the real metal; the moments lower that metal by about 40 meV per Sc atom), fcc Ir and α-Ga.", "Our list of phases has no other structure of this formula, so none was compared.", "r²SCAN can give a metal moments that are too large, or that the real one lacks, and can choose the wrong order."], "values": {"formation_energy_eV_per_atom": -0.499, "energy_above_hull_meV_per_atom": 64, "cohesive_energy_eV_per_atom": 4.59, "band_gap_eV": 0.0, "states_at_fermi_level_per_eV_per_atom": 0.44, "unenhanced_sommerfeld_coefficient_mJ_per_K2_per_mol_of_atoms": 1.05, "density_g_per_cm3": 4.95, "volume_Å3_per_atom": 21.09, "magnetic_order": "antiferromagnetic", "kind_of_order_is_decided_in_this_method": true, "net_moment_μB_per_formula_unit": 0.0, "formation_energy_with_spin_orbit_eV_per_atom": -0.498, "band_gap_with_spin_orbit_eV": 0.0, "states_at_fermi_level_with_spin_orbit_per_eV_per_atom": 0.45, "dimensions_of_bonding": 3, "is_polar": false, "nearest_neighbours_Å": {"Sc–Ir": 2.68, "Sc–Ga": 2.79}, "neighbours": {"Sc1": "1 Ir at 2.68 Å, 2 Ga at 2.84 Å and 7 Sc at 2.99 to 3.50 Å", "Sc2": "1 Ir at 2.78 Å, 3 Ga (1 at 2.80 and 2 at 3.04 Å) and 8 Sc at 3.14 to 3.49 Å", "Sc3": "3 Ga (1 at 2.79 and 2 at 3.10 Å) and 10 Sc at 3.11 to 3.56 Å", "Sc4": "2 Ir at 2.82 Å, 2 Ga at 2.89 and 3.39 Å and 7 Sc at 2.99 to 3.35 Å", "Ir": "8 Sc (2 at 2.68, 2 at 2.78 and 4 at 2.82 Å) [distorted cube]", "Ga": "10 Sc at 2.79 to 3.39 Å"}, "lowest_mixture_of_other_formulas": [{"formula": "Sc8IrGa3", "space_group": "P6_3mc", "share_of_atoms": 0.727, "formation_energy_eV_per_atom": -0.658, "structure_is_by_analogy": true}, {"formula": "Sc", "share_of_atoms": 0.159}, {"formula": "Sc11Ir4", "space_group": "Fm-3m", "share_of_atoms": 0.114, "formation_energy_eV_per_atom": -0.746, "structure_is_from": "the Materials Project"}], "energy_above_that_mixture_meV_per_atom": 64}, "structure": {"cell": {"a": 16.059, "b": 4.698, "c": 6.762, "beta": 114.57}, "sites": [["Sc", "4i", 0.0944, 0, 0.4336], ["Sc", "4i", 0.1631, 0, 0.9488], ["Sc", "4i", 0.3045, 0, 0.7127], ["Sc", "4i", 0.4797, 0, 0.2053], ["Ir", "2a", 0, 0, 0], ["Ga", "4i", 0.327, 0, 0.3257]], "relaxed_in": "r²SCAN", "before_relaxation": {"source": "a calculated one from the Alexandria database", "space_group": "C2/m", "cell": {"a": 16.097, "b": 4.782, "c": 6.586, "beta": 113.26}, "sites": [["Sc", "4i", 0.0944, 0, 0.4355], ["Sc", "4i", 0.1589, 0, 0.9483], ["Sc", "4i", 0.3047, 0, 0.718], ["Sc", "4i", 0.4826, 0, 0.2156], ["Ir", "2a", 0, 0, 0], ["Ga", "4i", 0.3247, 0, 0.3179]]}}, "run_times": {"relaxation_and_ground_state": ["The learned potential PET-MAD, first guess at the structure, which DFT may not use (11 atoms): 10 s on 4 vCPUs (AMD EPYC).", "r²SCAN single point, 2 runs (11 atoms): 14 s (144 k-points, light settings) and 28 s (48 k-points, spin-polarised) on 4 vCPUs (AMD EPYC).", "r²SCAN single point, 32 runs (spin-polarised): from 11 s (11 atoms, 144 k-points, light settings) to 1.9 min (22 atoms, 96 k-points, light settings) on 16 vCPUs (AMD EPYC), summing to 23 min.", "r²SCAN relaxation, 2 runs (spin-polarised): 54 s (11 atoms, 200 k-points, 8 steps) and 3.0 min (22 atoms, 192 k-points, 5 steps) on 16 vCPUs (AMD EPYC).", "r²SCAN single point, 7 runs (spin-polarised, light settings): from 87 s (11 atoms, 144 k-points) to 3.4 min (22 atoms, 100 k-points) on 16 vCPUs (AMD EPYC), summing to 16 min.", "r²SCAN single point with band energies (22 atoms, 192 k-points, bands at 157 k-points, spin-polarised): 2.2 min on 16 vCPUs (AMD EPYC).", "r²SCAN single point with density of states (22 atoms, 36 k-points, 288-point k-mesh for the density of states, spin-polarised): 46 s on 16 vCPUs (AMD EPYC).", "r²SCAN+SOC single point with density of states (22 atoms, 36 k-points, 288-point k-mesh for the density of states): 2.7 min on 16 vCPUs (AMD EPYC).", "Together these used 13 vCPU-hours."]}}